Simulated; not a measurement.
{"formula": "Ba6Ag2Zn", "space_group": "Fmmm", "property": "optical response and colour of a metal", "method": {"name": "r²SCAN+rVV10", "program": "dft", "known_error": "In our tests on 21 metals, its reflectance near 633 nm missed the measured one by 4 percentage points in the median, but by 19 to 28 in copper, TiN and AuAl₂, and in an earlier test by 38 in VN."}, "notes": ["The spectrum is that of independent particles, without local fields or spin–orbit coupling. The free electrons' damping isn't calculated, but taken as 0.1 eV. The transitions between bands are smeared by 0.1 eV, and their lifetimes, which would smooth peaks and dips, are left out.", "A reflectance is a flat surface's at normal incidence, and the colour is that of its mirror reflection in daylight. They and ε are means over polarisations. The film is free-standing and has that mean ε, and the sunlight is AM1.5G. The sphere is far smaller than the wavelength, and a value for a range is a mean over photon energy. The dip is the lowest clear local minimum from 390 to 750 nm, and its place is only rough.", "r²SCAN+rVV10 puts the filled d bands of Ag too high, so any transitions from them begin too low, in a true metal by some tenths of an eV. Local fields would change ε most for light polarised perpendicular to its layers.", "The lowest plasmon is taken as the first energy at which ε₁ rises through zero with an ε₂ under 2, or under 5 if that zero is sharp. The strongest peak of energy loss can lie far higher."], "values": {"unscreened_plasma_energy_of_free_electrons_eV": 3.03, "least_unscreened_plasma_energy_over_polarisations_eV": 2.84, "polarisation_of_plasmon_and_onset": "along a", "lowest_plasmon_eV": 7.74, "interband_onset_eV": null, "reflectance_percent": {"450 nm": 40, "550 nm": 49, "633 nm": 56, "650 nm": 58}, "permittivity_at_633_nm": {"ε1": -5.1, "ε2": 7.5}, "dip_in_reflectance": {"wavelength_nm": 480, "reflectance_percent": 37}, "interband_ε2": {"0.5 eV": 19, "0.75 eV": 21, "1 eV": 27, "1.25 eV": 26, "1.5 eV": 16, "2 eV": 7.1, "3 eV": 5.1, "5 eV": 3.3}, "plasmonic_quality_−ε1/ε2_at_633_nm": 0.68, "colour_CIELAB": {"L*": 75, "a*": 3, "b*": 9, "C*": 10}, "sunlight_absorbed_by_an_opaque_piece_percent": 45, "daylight_through_a_10_nm_film_percent": 51, "width_of_hyperbolic_range_eV": 0.0, "absorption_of_a_small_sphere_in_water_um2_per_um3": {"400 to 700 nm": 38, "700 to 1350 nm": 7.5}, "mean_interband_ε2_from_800_to_2500_nm": 23}, "structure": {"cell": {"a": 5.793, "b": 15.142, "c": 17.406}, "sites": [["Ba", "8h", 0, 0.3737, 0], ["Ba", "16m", 0, 0.1263, 0.1664], ["Ag", "8i", 0, 0, 0.3351], ["Zn", "4a", 0, 0, 0]], "relaxed_in": "r²SCAN+rVV10", "starting_structure": "a calculated one from the Alexandria database"}, "ground_state": {"method": "r²SCAN+rVV10", "program": "dft", "energy_above_hull_meV_per_atom": 3, "magnetic_order": "none"}, "notes_on_the_results": {"notes": ["The free electrons' plasma energy is 3.03 eV (3.3 along a, 2.9 along b and 2.8 along c). The plasmon is given for light polarised along a, where the crystal conducts best. That polarisation's ε₁ first rises through zero at 0.80 eV, but with an ε₂ of 23 that is too damped to count as a plasmon. The lowest zero that is sharp, or has little loss, is the plasmon at 7.74 eV. By axis, the lowest plasmons are: 7.74 eV (a zero at 0.80 eV is too damped) along a, 6.75 eV (a zero at 0.65 eV is too damped) along b and 7.70 eV (a zero at 0.84 eV is too damped) along c.", "Up to 8 eV, the mean ε₂ of the transitions between bands has local peaks of 27 at 1.1 eV and 1.5 at 7.2 eV. For light polarised along a, the ε₂ of the transitions between bands is already over 1 at 0.3 eV, the lowest energy that is looked at, so no onset is given. A clear window, in which it stays under 1 just above the plasmon, is looked for only where the plasmon lies under 5 eV.", "Between 0.5 and 5 eV, a small sphere of it in water absorbs with its most prominent peak at 4.42 eV, where its cross-section for each volume is 106 μm² per μm³ and ε is −1.8 + 3.0i for the polarisation that absorbs most. The sphere's plasmon needs ε₁ near −3.5 and a small ε₂.", "From 6.75 eV to 7.16 eV, ε₁ is negative for one polarisation and positive for another, and that is the widest of several such stretches. But to count as hyperbolic it has to be larger in size than ε₂ in both, and no such range is 0.05 eV wide. Within that stretch it comes nearest at 6.87 eV, where ε is −0.20 + 1.1i along a, 0.26 + 1.1i along b and −0.29 + 1.2i along c."]}, "run_times": {"this_property": ["r²SCAN+rVV10 single point with independent-particle optics (9 atoms, 192 k-points, 187 bands, k·p interpolation between the k-points): 2.5 min on 4 vCPUs (AMD EPYC)."]}}